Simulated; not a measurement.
{"formula": "C5H6NO7V3", "space_group": "P2_1", "property": "relaxed structure and formation energy", "method": {"name": "r²SCAN+rVV10", "program": "dft", "known_error": "On molecular and organic crystals with hydrogen in our tests, none with a Hubbard U, it put 14 formation energies 0.1 eV per atom below their measured enthalpies, and made volumes 5% too small, on average. Its competing phases and elements may have used any of our builds. Put on one zero, their energies agreed within 0.13 meV per atom in nine of ten, but about one magnetic run in fifty ended in another state."}, "notes": ["The hull is built from a list of measured and predicted phases of these elements, in the same method. Most of those were relaxed by a learned potential and then loosely by DFT, which in a few left the potential's cell as it was.", "In our tests the cohesive energies of 22 transition metals missed by 0.4 eV per atom on average, and a compound carries its elements' errors in proportion.", "The formation energy leaves out zero-point energy, which matters with so much hydrogen, and in our tests those of compounds rich in N–H bonds lay 0.06 to 0.19 eV per atom below their measured enthalpies.", "An organic compound can lie far above the hull and still keep, since its bonds change only over high barriers.", "The groups are judged by their atoms' distances, and leave out bonds to metals.", "A label such as H1 counts that element's sites, in the structure's order.", "The formation energy is relative to N₂ molecules, H₂ molecules, bcc V, graphite and O₂ molecules.", "Our list of phases has no other structure of this formula, so none was compared.", "Its gap is called direct or indirect in the zone of the magnetic cell, which is twice as large as the crystal's primitive cell and folds its bands.", "Without a U, the gap in r²SCAN+rVV10 of a compound with moments on an open d shell can be several times too narrow.", "r²SCAN+rVV10 can choose the wrong magnetic order, or give one to a crystal that really has none."], "values": {"formation_energy_eV_per_atom": -1.2, "energy_above_hull_meV_per_atom": 144, "cohesive_energy_eV_per_atom": 5.39, "band_gap_eV": 1.2, "gap_is_direct": false, "least_direct_gap_eV": 1.22, "density_g_per_cm3": 2.36, "volume_Å3_per_atom": 11.03, "magnetic_order": "antiferromagnetic", "kind_of_order_is_decided_in_this_method": true, "net_moment_μB_per_formula_unit": 0.0, "covalent_groups_of_non_metals_per_formula_unit": {"C5H6N": 1}, "dimensions_of_bonding": 2, "is_polar": true, "nearest_neighbours_Å": {"N–H": 1.04, "H–C": 1.08, "V–O": 1.6, "H–O": 1.69}, "neighbours": {"N": "1 H at 1.04 Å and 2 C at 1.34 Å (C–N–C 123°)", "H1, H3, H4, H5 and H6": "1 C at 1.08 to 1.09 Å", "H2": "1 N at 1.04 Å, facing 1 O at 1.69 Å (N–H···O 173°)", "V1": "4 O at 1.60 to 1.80 Å [VO₄ tetrahedron, uneven bonds]", "V2 and V3": "5 O (1 at 1.60 and 4 at 1.91 to 2.00 Å) [VO₅ square pyramid]", "C1 and C3": "1 H at 1.08 Å, 1 N at 1.34 Å and 1 C at 1.38 Å (N–C–C 119 to 120°)", "C2, C4 and C5": "1 H at 1.08 to 1.09 Å and 2 C at 1.38 to 1.39 Å (C–C–C 119 to 120°)", "O1": "1 H at 1.69 Å (bonded to another atom) and 2 V at 1.73 and 1.93 Å (V–O–V 137°)", "O2, O5 and O6": "1 V at 1.60 Å", "O3, O4 and O7": "3 V at 1.79 to 2.00 Å"}, "shortest_distances_of_other_pairs_Å": {"V–V": 2.92}, "lowest_mixture_of_other_formulas": [{"formula": "V3O5(OH)", "space_group": "P2_1/c", "share_of_atoms": 0.455, "formation_energy_eV_per_atom": -2.485, "structure_is_by_analogy": true}, {"formula": "NH3·H2O", "space_group": "Pbca", "share_of_atoms": 0.318, "formation_energy_eV_per_atom": -0.675}, {"formula": "C", "share_of_atoms": 0.227}], "energy_above_that_mixture_meV_per_atom": 144}, "measured": ["Measured at an unlisted temperature: a = 7.530 Å, b = 6.659 Å, c = 10.151 Å and β = 94.46° (Lutta et al., Journal of Materials Chemistry, 2003; COD 7204630). The relaxed volume is 4.3% smaller. In the measured cell, the relaxed fractional coordinates put every atom but H within 0.23 Å of its measured place, and every H within 0.49 Å. A measured place of H is often rough, above all where it was found with X-rays, which hardly see H and put it too near the atom that it is bonded to.", "Measured: volume 11.53 Å³/atom (296 K, diffraction)."], "structure": {"cell": {"a": 7.465, "b": 6.599, "c": 9.962, "beta": 98.46}, "sites": [["N", "2a", 0.1465, 0.015, 0.1833], ["H", "2a", 0.0889, 0.3075, 0.1193], ["H", "2a", 0.0837, 0.0377, 0.2686], ["H", "2a", 0.2382, 0.2602, 0.9092], ["H", "2a", 0.2103, 0.7216, 0.2467], ["H", "2a", 0.3748, 0.9212, 0.8724], ["H", "2a", 0.3632, 0.6489, 0.0436], ["V", "2a", 0.1377, 0.0503, 0.5628], ["V", "2a", 0.2716, 0.5442, 0.6395], ["V", "2a", 0.4627, 0.3283, 0.4404], ["C", "2a", 0.1511, 0.1669, 0.0944], ["C", "2a", 0.2339, 0.1375, 0.981], ["C", "2a", 0.2222, 0.8334, 0.169], ["C", "2a", 0.3109, 0.9495, 0.9617], ["C", "2a", 0.3057, 0.7965, 0.0569], ["O", "2a", 0.0115, 0.5438, 0.5872], ["O", "2a", 0.0268, 0.061, 0.6878], ["O", "2a", 0.2768, 0.8269, 0.579], ["O", "2a", 0.2762, 0.2708, 0.561], ["O", "2a", 0.3013, 0.5322, 0.8012], ["O", "2a", 0.3617, 0.4159, 0.2998], ["O", "2a", 0.5023, 0.542, 0.5716]], "relaxed_in": "r²SCAN+rVV10", "before_relaxation": {"source": "a measured one from the Crystallography Open Database", "space_group": "P2_1", "cell": {"a": 7.53, "b": 6.659, "c": 10.151, "beta": 94.46}, "sites": [["N", "2a", 0.1648, 0, 0.1888], ["H", "2a", 0.0948, 0.2713, 0.135], ["H", "2a", 0.1209, 0.0081, 0.2644], ["H", "2a", 0.2052, 0.2514, 0.9273], ["H", "2a", 0.2568, 0.7244, 0.2169], ["H", "2a", 0.347, 0.9584, 0.8734], ["H", "2a", 0.3645, 0.6929, 0.0144], ["V", "2a", 0.1332, 0.0519, 0.5614], ["V", "2a", 0.26, 0.5446, 0.6334], ["V", "2a", 0.4697, 0.3242, 0.4402], ["C", "2a", 0.15, 0.1545, 0.1089], ["C", "2a", 0.2161, 0.1442, 0.9861], ["C", "2a", 0.2458, 0.8301, 0.1569], ["C", "2a", 0.2986, 0.9691, 0.9547], ["C", "2a", 0.3112, 0.812, 0.0384], ["O", "2a", 0.0016, 0.5424, 0.583], ["O", "2a", 0.0116, 0.0692, 0.6823], ["O", "2a", 0.2687, 0.8299, 0.58], ["O", "2a", 0.2699, 0.2708, 0.558], ["O", "2a", 0.2757, 0.5278, 0.7904], ["O", "2a", 0.3794, 0.406, 0.3028], ["O", "2a", 0.495, 0.5406, 0.5674]]}}, "notes_on_the_results": {"notes": ["DFT reaches this structure both by itself and after a learned potential has taken the relaxation's first steps. No distortion of lower symmetry was looked for, except any that an order of spins or orbitals brings, so the crystal may be unstable against one.", "Through its 4 O, V1 shares corners with 5 V (V–O–V 123 to 140°). Through its 5 O, V2 shares edges with 2 V, and corners with 3 V (V–O–V 134 to 140°). Through its 5 O, V3 shares edges with 2 V, and corners with 4 V (V–O–V 123 to 134°). That count leaves out N and C.", "The strongest bonds, judged by their lengths, form layers and separate C₅H₆N groups, and the shortest contact between those is H–O at 1.69 Å. Between atoms other than H it is N–O at 2.73 Å.", "The relaxed crystal is itself among the listed phases, and the Materials Project or the COD lists a sample in its space group."]}, "run_times": {"relaxation_and_ground_state": ["The learned potential PET-OMat, first guess at the structure, which DFT may not use (44 atoms): 27 s on 4 vCPUs (AMD EPYC).", "r²SCAN+rVV10 single point, 25 runs: from 16 s (44 atoms, 48 k-points, light settings) to 60 s (44 atoms, 96 k-points, spin-polarised) on 16 vCPUs (AMD EPYC), summing to 14 min.", "r²SCAN+rVV10 relaxation, 7 runs (spin-polarised): from 40 s (44 atoms, 48 k-points, 2 steps) to 2.2 min (44 atoms, 36 k-points, 13 steps) on 16 vCPUs (AMD EPYC), summing to 9.2 min.", "r²SCAN+rVV10 single point with band energies, 2 runs (88 atoms, 50 k-points, spin-polarised): 3.1 min (bands at 30 k-points) and 4.8 min (bands at 49 k-points) on 16 vCPUs (AMD EPYC).", "Together these used 8.4 vCPU-hours."]}}